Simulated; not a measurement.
{"formula": "C16H8Cl3Cu2N4S4Se4", "space_group": "P-1", "property": "plasma frequency and Fermi velocity", "method": {"name": "r²SCAN+rVV10", "program": "The DFT code and BoltzTraP2 26.3.1", "known_error": "In our tests on 28 metals, its plasma frequencies missed the measured ones by 13% in the median and were mostly too high, most of all in the magnets Fe and FeSn, at 1.7 and 2.6 times the measured."}, "notes": ["BoltzTraP2 interpolated the bands from 508 irreducible k-points. The sums over the Fermi surface are at 300 K, without spin–orbit coupling. The plasma frequency is Drude's, unscreened. All electrons are taken to have one mean free path λ, which isn't calculated. Correlations that make electrons heavier are left out."], "caution": "Some of these results are doubtful; see the notes after them.", "values": {"plasma_frequency_eV": 0.81, "rms_fermi_velocity_1e5_m_per_s": 1.73, "resistivity_times_mean_free_path_1e-16_ohm_m2": 143, "lowest_plasma_frequency_eV": 0.27, "highest_plasma_frequency_eV": 1.34, "resistivity_times_mean_free_path_along_best_axis_1e-16_ohm_m2": 53.5, "resistivity_times_mean_free_path_along_worst_axis_1e-16_ohm_m2": null}, "structure": {"cell": {"a": 6.883, "b": 7.502, "c": 11.584, "alpha": 84.03, "beta": 89.89, "gamma": 79.03}, "sites": [["Cu", "2i", 0.302, 0.0526, 0.0613], ["C", "2i", 0.153, 0.5533, 0.2012], ["C", "2i", 0.1916, 0.3367, 0.3554], ["C", "2i", 0.1969, 0.4198, 0.1265], ["C", "2i", 0.2321, 0.1989, 0.2809], ["C", "2i", 0.2469, 0.0142, 0.4962], ["C", "2i", 0.2663, 0.8863, 0.5901], ["C", "2i", 0.2911, 0.7206, 0.7962], ["C", "2i", 0.3261, 0.5873, 0.7254], ["N", "2i", 0.1533, 0.5116, 0.3167], ["N", "2i", 0.2383, 0.241, 0.1664], ["H", "2i", 0.1185, 0.6967, 0.168], ["H", "2i", 0.2041, 0.452, 0.0335], ["H", "2i", 0.2958, 0.7012, 0.8902], ["H", "2i", 0.3615, 0.4428, 0.7551], ["Se", "2i", 0.1901, 0.2644, 0.5171], ["Se", "2i", 0.2768, 0.951, 0.3422], ["S", "2i", 0.2421, 0.9431, 0.7326], ["S", "2i", 0.3182, 0.6523, 0.5781], ["Cl", "1a", 0, 0, 0], ["Cl", "2i", 0.4825, 0.2161, 0.9192]], "relaxed_in": "r²SCAN+rVV10", "starting_structure": "a measured one from the Crystallography Open Database"}, "ground_state": {"method": "r²SCAN+rVV10", "program": "dft", "energy_above_hull_meV_per_atom": 368, "magnetic_order": "none"}, "notes_on_the_results": {"notes": ["The plasma frequency is 1.34 eV along a and 0.27 across that direction, with a root mean square of 0.81. On their own k-mesh, these sums have 0.12 states per eV and atom at the Fermi level.", "The resistivity times λ is 53.5 × 10⁻¹⁶ Ω m² along a, 740 at 6° from c and 1200 at 6° from the normal to the ac plane, with a harmonic mean of 143. A product of over 999 isn't given as a value, since it is only rough, and the k-mesh's noise can make it far too low.", "Its free electrons move almost only along one direction. Such a metal often opens a gap by a Peierls distortion, which needs a larger cell or less symmetry than the relaxation allows.", "The remaining notes are on the crystal's structure and ground state.", "The ground state's Fermi level lies about 0.2 eV below a gap of about 0.8 eV, with 1 hole between them for every 41 atoms."]}, "run_times": {"this_property": ["r²SCAN+rVV10 single point with band energies, 5 runs (41 atoms, 90 k-points): from 47 s (bands at 64 k-points) to 1.7 min (bands at 508 k-points) on 16 vCPUs (AMD EPYC), summing to 5.7 min.", "BoltzTraP2, band interpolation and Boltzmann transport, 3 runs (41 atoms, 4 bands): from 3 s (64 irreducible k-points) to 3 s (508 irreducible k-points) on 4 vCPUs (AMD EPYC), summing to 9 s.", "Together these used 91 vCPU-minutes."]}}